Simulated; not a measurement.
{"formula": "SrGa4Al3", "space_group": "P4/mmm", "property": "optical response and colour of a metal", "method": {"name": "r²SCAN", "program": "dft", "known_error": "In our tests on 21 metals, its reflectance near 633 nm missed the measured one by 4 percentage points in the median, but by 19 to 28 in copper, TiN and AuAl₂, and in an earlier test by 38 in VN."}, "notes": ["The spectrum is that of independent particles, without local fields or spin–orbit coupling. The free electrons' damping isn't calculated, but taken as 0.1 eV. The transitions between bands are smeared by 0.1 eV, and their lifetimes, which would smooth peaks and dips, are left out.", "A reflectance is a flat surface's at normal incidence, and the colour is that of its mirror reflection in daylight. They and ε are means over polarisations. The film is free-standing and has that mean ε, and the sunlight is AM1.5G. The sphere is far smaller than the wavelength, and a value for a range is a mean over photon energy. The dip is the lowest clear local minimum from 390 to 750 nm, and its place is only rough.", "The lowest plasmon is taken as the first energy at which ε₁ rises through zero with an ε₂ under 2, or under 5 if that zero is sharp. The strongest peak of energy loss can lie far higher. Over 8 eV ε₁ often grazes zero, so the plasmon can be many eV wide, and another zero could have counted. Its energy hasn't been tested against measurement."], "values": {"unscreened_plasma_energy_of_free_electrons_eV": 6.03, "least_unscreened_plasma_energy_over_polarisations_eV": 2.79, "polarisation_of_plasmon_and_onset": "across c", "lowest_plasmon_eV": 13.21, "interband_onset_eV": null, "reflectance_percent": {"450 nm": 65, "550 nm": 67, "633 nm": 68, "650 nm": 68}, "permittivity_at_633_nm": {"ε1": -6.5, "ε2": 25}, "dip_in_reflectance": {"wavelength_nm": 440, "reflectance_percent": 64}, "interband_ε2": {"0.5 eV": 80, "0.75 eV": 60, "1 eV": 36, "1.25 eV": 29, "1.5 eV": 23, "2 eV": 24, "3 eV": 21, "5 eV": 4.6}, "plasmonic_quality_−ε1/ε2_at_633_nm": 0.26, "colour_CIELAB": {"L*": 86, "a*": 1, "b*": 1, "C*": 1}, "sunlight_absorbed_by_an_opaque_piece_percent": 30, "daylight_through_a_10_nm_film_percent": 17, "width_of_hyperbolic_range_eV": 0.0, "absorption_of_a_small_sphere_in_water_um2_per_um3": {"400 to 700 nm": 9.9, "700 to 1350 nm": 2.8}, "mean_interband_ε2_from_800_to_2500_nm": 42}, "structure": {"cell": {"a": 4.678, "c": 7.622}, "sites": [["Sr", "1a", 0, 0, 0], ["Ga", "4i", 0, 0.5, 0.3281], ["Al", "1b", 0, 0, 0.5], ["Al", "2h", 0.5, 0.5, 0.1703]], "relaxed_in": "r²SCAN", "starting_structure": "a calculated one from the Alexandria database"}, "ground_state": {"method": "r²SCAN", "program": "dft", "energy_above_hull_meV_per_atom": 87, "magnetic_order": "none"}, "notes_on_the_results": {"notes": ["The free electrons' plasma energy is 6.03 eV (7.1 across c and 2.8 along c). The plasmon is given for light polarised across c, where the crystal conducts best. With the transitions between bands, the lowest plasmon lies at 13.21 eV, where that polarisation's ε₁ rises through zero and ε₂, with the free electrons' part, is 0.15.", "For light polarised across c, the ε₂ of the transitions between bands is already over 1 at 0.3 eV, the lowest energy that is looked at, so no onset is given. A clear window, in which it stays under 1 just above the plasmon, is looked for only where the plasmon lies under 5 eV.", "At 633 nm, by axis, ε is −19 + 23i across c and 19 + 30i along c. Depending on the polarisation, it reflects 74% across c and 56% along c, a contrast of 18 points.", "The absorption of a small sphere of it in water has no strong, clear peak between 0.5 and 5 eV, but rises to 70 μm² per μm³ by 5 eV. The sphere's plasmon needs ε₁ near −3.5 and a small ε₂.", "From 0.48 eV to 2.52 eV, ε₁ is negative for one polarisation and positive for another. But to count as hyperbolic it has to be larger in size than ε₂ in both, and no such range is 0.05 eV wide. Within that stretch it comes nearest at 0.88 eV, where ε is −83 + 64i across c and 22 + 23i along c."]}, "run_times": {"this_property": ["r²SCAN single point with independent-particle optics (8 atoms, 384 k-points, 192-point k-mesh for the optics, 90 bands, k·p interpolation between the k-points): 50 s on 4 vCPUs (AMD EPYC)."]}}